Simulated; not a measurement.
{"formula": "AgB4O6F", "space_group": "C2", "property": "large polarons", "method": {"name": "r²SCAN, by Fröhlich's model and Feynman's solution of it, from the band masses, the Born charges and the vibrations at Γ", "program": "dft", "known_error": "In our tests on six simple semiconductors and halides, the electrons' coupling lay within 20% of the value that follows from measurements in five (listed by Devreese, arXiv:cond-mat/0004497) and was half of it in CuCl (whose measured phonon we took from memory), and holes, edges of d or f bands and compounds of Pb, Bi or Po weren't tested."}, "notes": ["Masses are in electron masses, at the polar phonons' energy from each band edge, and α is the Fröhlich coupling. The model leaves out short-range forces, which can trap a carrier whatever its α.", "The remaining notes are on the crystal's structure and ground state.", "r²SCAN puts Cu's and Ag's filled d levels too high, so such a compound's gap is typically 0.8 to 1.5 eV too narrow, and can close."], "caution": "Some of these results are doubtful; see the notes after them.", "structure": {"cell": {"a": 11.402, "b": 6.558, "c": 7.847, "beta": 109.31}, "sites": [["Ag", "4c", 0.1473, 0, 0.2229], ["B", "4c", 0.0604, 0.3124, 0.8246], ["B", "4c", 0.0968, 0.6654, 0.7868], ["B", "4c", 0.12, 0.5416, 0.2919], ["B", "4c", 0.1935, 0.0142, 0.8103], ["O", "4c", 0.0259, 0.7049, 0.2621], ["O", "4c", 0.0622, 0.3484, 0.2103], ["O", "4c", 0.0995, 0.1132, 0.8526], ["O", "4c", 0.1419, 0.468, 0.8283], ["O", "4c", 0.1873, 0.8058, 0.7982], ["O", "4c", 0.2127, 0.617, 0.2182], ["F", "4c", 0.1742, 0.5094, 0.4796]], "relaxed_in": "r²SCAN", "starting_structure": "a guess, made by putting other elements into another crystal's structure, and relaxing or resizing it with learned potentials"}, "values": {"electron_frohlich_coupling": 3.39, "electron_polaron_binding_meV": 179, "electron_polaron_mass_m_e": 1.4, "hole_frohlich_coupling": 17.1, "hole_polaron_binding_meV": null, "hole_polaron_mass_m_e": null, "mean_longitudinal_polar_phonon_meV": 50}, "ground_state": {"method": "r²SCAN", "program": "dft", "energy_above_hull_meV_per_atom": 1, "magnetic_order": "none"}, "notes_on_the_results": {"notes": ["ε∞ is 2.51 and ε₀ is 5.11, and 1/ε∞ − 1/ε₀, as a mean over directions, is 0.204. The longitudinal polar modes that screen most lie between 8 and 188 meV. One mean stands for them only roughly.", "Electrons, at Γ: the conductivity mass is 0.69, and α uses ⟨√m⟩² = 0.69. Summed over the polar modes, α is 3.39, and with a mean phonon of 50 meV the length √(ħ/2mω) is 10.5 Å. The polaron is bound by 179 meV, and its mass is 1.4.", "Holes, at Γ: the conductivity mass is 11, and α uses ⟨√m⟩² = 15, over 2 bands. Summed over the polar modes, α is 17.14, and with a mean phonon of 46 meV the length √(ħ/2mω) is 2.4 Å. The polaron is bound by 1550 meV, and its mass is 46000. With the band's anisotropy, the coupling is taken to add to the polaron's mass as α = 22.17 would in a round band. The bands' mixing, which is left out, would make the polaron heavier. By direction and band, the masses run from about 4.0 to 200 or more, so one mass stands for them only roughly. The polaron's binding and mass count as no value, since so strongly coupled a carrier may well trap itself and hop, which a large polaron's model doesn't describe."]}, "run_times": {"this_property": ["r²SCAN DFPT Γ-point phonons, permittivity and Born charges with their ground state (24 atoms, 30 k-points, further k-points of its own for the field's response): 52 s on 16 vCPUs (AMD EPYC).", "r²SCAN single point with band energies (24 atoms, 30 k-points, bands at 105 k-points): 19 s on 16 vCPUs (AMD EPYC).", "Together these used 19 vCPU-minutes."]}}